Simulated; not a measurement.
{"formula": "C19H18N2", "space_group": "P-1", "property": "electric field gradients and quadrupole couplings", "method": {"name": "r²SCAN+rVV10", "program": "dft", "known_error": "In our tests on 74 crystals, 83 quadrupole couplings of various elements lay typically 10% from the measured ones, and within 25% four times in five, though small ones can be far off."}, "notes": ["The gradients are for atoms at rest. Vzz is the tensor's principal value of largest size. A coupling is the size of eQVzz/h, for the isotope's tabulated quadrupole moment Q (Stone, IAEA, INDC(NDS)-0833, 2021). A site's number counts its element's sites in the structure's order.", "Our tests had no ²H, and no ¹⁴N in a molecule. Where water or a CH₃, NH₃ or NH₄ group turns, a measured coupling is an average, and can be far smaller.", "The remaining notes are on the crystal's structure and ground state.", "In a crystal of molecules, the gap in r²SCAN+rVV10 was typically 35 to 45% narrower than by G₀W₀ in our tests."], "caution": "Some of these results are doubtful; see the notes after them.", "structure": {"cell": {"a": 7.336, "b": 9.382, "c": 11.071, "alpha": 80.15, "beta": 75.38, "gamma": 76.55}, "sites": [["C", "2i", 0.0787, 0.163, 0.124], ["C", "2i", 0.0937, 0.7927, 0.9328], ["C", "2i", 0.1129, 0.6714, 0.024], ["C", "2i", 0.2286, 0.8699, 0.3731], ["C", "2i", 0.2293, 0.3091, 0.3614], ["C", "2i", 0.2394, 0.5986, 0.4327], ["C", "2i", 0.2434, 0.3292, 0.4893], ["C", "2i", 0.2489, 0.7323, 0.4641], ["C", "2i", 0.2419, 0.8738, 0.8939], ["C", "2i", 0.2524, 0.4691, 0.5186], ["C", "2i", 0.2507, 0.2127, 0.5827], ["C", "2i", 0.2699, 0.2326, 0.7021], ["C", "2i", 0.2756, 0.7383, 0.5852], ["C", "2i", 0.2764, 0.4774, 0.6411], ["C", "2i", 0.2758, 0.6285, 0.0742], ["C", "2i", 0.2731, 0.1107, 0.8037], ["C", "2i", 0.2893, 0.6145, 0.6712], ["C", "2i", 0.4043, 0.8315, 0.9462], ["C", "2i", 0.4222, 0.7087, 0.0356], ["H", "2i", -0.002, 0.6096, 0.0559], ["H", "2i", 0.0348, 0.1476, 0.2264], ["H", "2i", 0.0893, 0.9431, 0.402], ["H", "2i", 0.1049, 0.3841, 0.3331], ["H", "2i", 0.1664, 0.0573, 0.0962], ["H", "2i", 0.1673, 0.2469, 0.0958], ["H", "2i", 0.2202, 0.5938, 0.3397], ["H", "2i", 0.2161, 0.1966, 0.3586], ["H", "2i", 0.2379, 0.845, 0.2788], ["H", "2i", 0.2425, 0.1038, 0.5666], ["H", "2i", 0.2845, 0.8426, 0.6111], ["H", "2i", 0.2906, 0.5305, 0.1416], ["H", "2i", 0.3082, 0.6183, 0.7645], ["H", "2i", 0.3128, 0.1326, 0.8869], ["H", "2i", 0.3398, 0.9319, 0.3687], ["H", "2i", 0.3577, 0.3311, 0.2913], ["H", "2i", 0.451, 0.3256, 0.9248], ["H", "2i", 0.4811, 0.1066, 0.0879], ["N", "2i", 0.2276, 0.9895, 0.7968], ["N", "2i", 0.2864, 0.3596, 0.7309]], "relaxed_in": "r²SCAN+rVV10", "starting_structure": "a measured one from the Crystallography Open Database"}, "values": {"sites": {"C1": {"Vzz_1e21_V_per_m2": 0.68, "asymmetry": 0.43}, "C2": {"Vzz_1e21_V_per_m2": 2.64, "asymmetry": 0.35}, "C3": {"Vzz_1e21_V_per_m2": 2.86, "asymmetry": 0.15}, "C4": {"Vzz_1e21_V_per_m2": 0.59, "asymmetry": 0.83}, "C5": {"Vzz_1e21_V_per_m2": 0.7, "asymmetry": 0.38}, "C6": {"Vzz_1e21_V_per_m2": 2.54, "asymmetry": 0.21}, "C7": {"Vzz_1e21_V_per_m2": 3.66, "asymmetry": 0.29}, "C8": {"Vzz_1e21_V_per_m2": 3.04, "asymmetry": 0.32}, "C9": {"Vzz_1e21_V_per_m2": -2.43, "asymmetry": 0.68}, "C10": {"Vzz_1e21_V_per_m2": 2.63, "asymmetry": 0.09}, "C11": {"Vzz_1e21_V_per_m2": 2.43, "asymmetry": 0.24}, "C12": {"Vzz_1e21_V_per_m2": 2.72, "asymmetry": 0.31}, "C13": {"Vzz_1e21_V_per_m2": 2.99, "asymmetry": 0.19}, "C14": {"Vzz_1e21_V_per_m2": 2.51, "asymmetry": 0.79}, "C15": {"Vzz_1e21_V_per_m2": 2.79, "asymmetry": 0.19}, "C16": {"Vzz_1e21_V_per_m2": 3.54, "asymmetry": 0.14}, "C17": {"Vzz_1e21_V_per_m2": 2.93, "asymmetry": 0.28}, "C18": {"Vzz_1e21_V_per_m2": 2.41, "asymmetry": 0.3}, "C19": {"Vzz_1e21_V_per_m2": 3.04, "asymmetry": 0.04}, "H1": {"Vzz_1e21_V_per_m2": 2.82, "asymmetry": 0.08, "isotope": "2H", "quadrupole_coupling_size_MHz": 0.195, "highest_NQR_line_MHz": 0.15}, "H2": {"Vzz_1e21_V_per_m2": 2.81, "asymmetry": 0.03, "isotope": "2H", "quadrupole_coupling_size_MHz": 0.194, "highest_NQR_line_MHz": 0.147}, "H3": {"Vzz_1e21_V_per_m2": 2.78, "asymmetry": 0.03, "isotope": "2H", "quadrupole_coupling_size_MHz": 0.192, "highest_NQR_line_MHz": 0.145}, "H4": {"Vzz_1e21_V_per_m2": 2.77, "asymmetry": 0.02, "isotope": "2H", "quadrupole_coupling_size_MHz": 0.191, "highest_NQR_line_MHz": 0.144}, "H5": {"Vzz_1e21_V_per_m2": 2.74, "asymmetry": 0.03, "isotope": "2H", "quadrupole_coupling_size_MHz": 0.189, "highest_NQR_line_MHz": 0.143}, "H6": {"Vzz_1e21_V_per_m2": 2.8, "asymmetry": 0.03, "isotope": "2H", "quadrupole_coupling_size_MHz": 0.194, "highest_NQR_line_MHz": 0.147}, "H7": {"Vzz_1e21_V_per_m2": 2.88, "asymmetry": 0.08, "isotope": "2H", "quadrupole_coupling_size_MHz": 0.199, "highest_NQR_line_MHz": 0.153}, "H8": {"Vzz_1e21_V_per_m2": 2.84, "asymmetry": 0.04, "isotope": "2H", "quadrupole_coupling_size_MHz": 0.196, "highest_NQR_line_MHz": 0.149}, "H9": {"Vzz_1e21_V_per_m2": 2.78, "asymmetry": 0.04, "isotope": "2H", "quadrupole_coupling_size_MHz": 0.192, "highest_NQR_line_MHz": 0.146}, "H10": {"Vzz_1e21_V_per_m2": 2.91, "asymmetry": 0.06, "isotope": "2H", "quadrupole_coupling_size_MHz": 0.201, "highest_NQR_line_MHz": 0.154}, "H11": {"Vzz_1e21_V_per_m2": 2.79, "asymmetry": 0.06, "isotope": "2H", "quadrupole_coupling_size_MHz": 0.193, "highest_NQR_line_MHz": 0.148}, "H12": {"Vzz_1e21_V_per_m2": 2.93, "asymmetry": 0.06, "isotope": "2H", "quadrupole_coupling_size_MHz": 0.202, "highest_NQR_line_MHz": 0.155}, "H13": {"Vzz_1e21_V_per_m2": 2.85, "asymmetry": 0.05, "isotope": "2H", "quadrupole_coupling_size_MHz": 0.197, "highest_NQR_line_MHz": 0.15}, "H14": {"Vzz_1e21_V_per_m2": 2.65, "asymmetry": 0.05, "isotope": "2H", "quadrupole_coupling_size_MHz": 0.183, "highest_NQR_line_MHz": 0.139}, "H15": {"Vzz_1e21_V_per_m2": 2.79, "asymmetry": 0.02, "isotope": "2H", "quadrupole_coupling_size_MHz": 0.193, "highest_NQR_line_MHz": 0.146}, "H16": {"Vzz_1e21_V_per_m2": 2.76, "asymmetry": 0.02, "isotope": "2H", "quadrupole_coupling_size_MHz": 0.191, "highest_NQR_line_MHz": 0.144}, "H17": {"Vzz_1e21_V_per_m2": 2.77, "asymmetry": 0.07, "isotope": "2H", "quadrupole_coupling_size_MHz": 0.191, "highest_NQR_line_MHz": 0.147}, "H18": {"Vzz_1e21_V_per_m2": 2.88, "asymmetry": 0.08, "isotope": "2H", "quadrupole_coupling_size_MHz": 0.199, "highest_NQR_line_MHz": 0.153}, "N1": {"Vzz_1e21_V_per_m2": -9.12, "asymmetry": 0.27, "Vzz_axis": "at 55° to its shortest bond (to C)", "isotope": "14N", "quadrupole_coupling_size_MHz": 4.51, "highest_NQR_line_MHz": 3.69}, "N2": {"Vzz_1e21_V_per_m2": -9.12, "asymmetry": 0.27, "Vzz_axis": "at 57° to its shortest bond (to C)", "isotope": "14N", "quadrupole_coupling_size_MHz": 4.51, "highest_NQR_line_MHz": 3.69}}}, "ground_state": {"method": "r²SCAN+rVV10", "program": "dft", "energy_above_hull_meV_per_atom": 150, "magnetic_order": "none"}, "notes_on_the_results": {"notes": ["By Löwdin's projections, N1's p orbital along the axis of Vzz holds 1.59 electrons, and the two across it 1.15 each on average; N2's p orbital along the axis of Vzz holds 1.61 electrons, and the two across it 1.14 each on average. These counts move charge from anions to cations, so they compare only between sites with like neighbours, and to about 0.03 electron. In our tests such counts followed large changes of a gradient, but not always those of about 10%.", "Where the asymmetry is near 1, Vzz's sign and axis say little.", "The remaining notes are on the crystal's structure and ground state.", "Its volume ends 8% smaller than in the measured structure from which it began. The calculation leaves out thermal and zero-point expansion."]}, "run_times": {"this_property": ["r²SCAN+rVV10 single point with electric field gradients (78 atoms, 60 k-points): 41 s on 16 vCPUs (Intel Xeon).", "r²SCAN+rVV10 single point (78 atoms, 60 k-points): 61 s on 16 vCPUs (Intel Xeon).", "Together these used 27 vCPU-minutes."]}}